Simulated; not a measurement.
{"formula": "BaCl2·2H2O", "space_group": "P2_1/c", "property": "Seebeck coefficient against doping and temperature", "of": {"carriers": "holes"}, "method": {"name": "Boltzmann equation at a constant relaxation time, on HSE06's bands with spin–orbit coupling, as our own script fitted them to its levels and r²SCAN's", "program": "The DFT code and BoltzTraP2 26.3.1", "known_error": "In our only tests with gaps over 1 eV in r²SCAN, on three oxides and TiCoSb, whose gaps reach 2.2 eV, it fell short of all 14 measured coefficients, typically by a third. Our checks add no k-points between the lines that a note describes, so a value can occasionally be off by several times what they show, above all where many bands cross near an edge, as in a supercell."}, "notes": ["Each mass is that of one parabolic band with as many holes and the same conductivity or Seebeck coefficient.", "The values without an axis are for grains of all orientations side by side. In so low a symmetry the axes are the conductivity's principal ones, which are found anew at each doping and temperature.", "While one sign of carrier conducts, the coefficient depends on how the relaxation time changes with energy, and not on its length. The second set of values has scattering in proportion to the density of states, which in doped crystals missed measurements by more, nearly always falling short, and sometimes had the wrong sign.", "Doping only moves the Fermi level in the static crystal's bands, which is crude at 10²¹ per cm³. Phonon drag and polarons are left out, and whether the crystal can be so doped or so heated isn't calculated.", "The remaining notes are on the crystal's structure and ground state.", "The gap in r²SCAN is typically 20 to 30% too narrow, by our tests."], "caution": "Some of these results are doubtful; see the notes after them.", "values": {"net_doping_per_cm3": [1e+18, 1e+19, 1e+20, 1e+21], "seebeck_coefficient_microvolt_per_K": {"300 K": [668, 470, 279, 117], "600 K": [775, 577, 380, 190], "900 K": [828, 630, 432, 237]}, "seebeck_coefficient_with_scattering_by_density_of_states_microvolt_per_K": {"300 K": [573, 376, 184, 32], "600 K": [695, 497, 300, 114], "900 K": [760, 562, 364, 172]}, "seebeck_coefficient_by_axis_microvolt_per_K": {"best conducting": {"300 K": [648, 451, 259, 102], "600 K": [762, 564, 367, 184], "900 K": [824, 625, 428, 235]}, "second": {"300 K": [706, 508, 315, 134], "600 K": [785, 586, 388, 188], "900 K": [822, 623, 425, 226]}, "third": {"300 K": [672, 474, 282, 126], "600 K": [788, 590, 393, 206], "900 K": [844, 646, 448, 254]}}, "conductivity_over_relaxation_time_1e18_per_ohm_m_s": {"300 K": [0.005, 0.049, 0.46, 3.2], "600 K": [0.0023, 0.023, 0.23, 1.9], "900 K": [0.0015, 0.015, 0.15, 1.3]}, "conductivity_over_relaxation_time_by_axis_1e18_per_ohm_m_s": {"best conducting": {"300 K": [0.0079, 0.078, 0.72, 4.4], "600 K": [0.0032, 0.032, 0.31, 2.5], "900 K": [0.002, 0.02, 0.19, 1.8]}, "second": {"300 K": [0.0038, 0.038, 0.37, 3.1], "600 K": [0.0022, 0.022, 0.21, 1.9], "900 K": [0.0014, 0.014, 0.14, 1.3]}, "third": {"300 K": [0.0031, 0.031, 0.29, 2.0], "600 K": [0.0016, 0.015, 0.15, 1.3], "900 K": [0.0011, 0.011, 0.11, 0.98]}}, "fermi_level_below_the_valence_band_top_eV": {"300 K": [-0.14, -0.08, -0.02, 0.06], "600 K": [-0.36, -0.24, -0.12, 0.01], "900 K": [-0.6, -0.43, -0.25, -0.06]}, "conductivity_mass_in_electron_masses": {"300 K": [5.7, 5.7, 6.1, 8.8], "600 K": [12, 12, 12, 15], "900 K": [19, 19, 19, 21]}, "seebeck_mass_in_electron_masses": {"300 K": [3.9, 3.9, 4.0, 4.4], "600 K": [4.4, 4.4, 4.4, 4.4], "900 K": [4.4, 4.4, 4.4, 4.4]}, "highest_power_factor_over_relaxation_time_1e10_W_per_m_K2_s": {"300 K": 4.9, "600 K": 6.9, "900 K": 7.5}, "doping_at_that_power_factor_per_cm3": {"300 K": 5e+20, "600 K": 1e+21, "900 K": 1e+21}, "seebeck_coefficient_at_that_power_factor_microvolt_per_K": {"300 K": 166, "600 K": 190, "900 K": 237}, "gap_of_these_bands_eV": 6.81}, "structure": {"cell": {"a": 6.718, "b": 10.926, "c": 9.68, "beta": 132.79}, "sites": [["Ba", "4e", 0.104, 0.2144, 0.1472], ["O", "4e", 0.3059, 0.1486, 0.5103], ["O", "4e", 0.4409, 0.6411, 0.5616], ["H", "4e", 0.2394, 0.0656, 0.4923], ["H", "4e", 0.4366, 0.6252, 0.4599], ["H", "4e", 0.4823, 0.562, 0.6237], ["H", "4e", 0.5034, 0.1378, 0.6024], ["Cl", "4e", 0.0743, 0.5812, 0.7099], ["Cl", "4e", 0.3392, 0.6036, 0.2001]], "relaxed_in": "r²SCAN", "starting_structure": "a measured one from the Crystallography Open Database"}, "ground_state": {"method": "r²SCAN", "program": "dft", "energy_above_hull_meV_per_atom": 0, "magnetic_order": "none"}, "notes_on_the_results": {"notes": ["The holes are so heavy that they may hop rather than move in bands, which the calculation assumes.", "The bands are r²SCAN's, corrected by a fit to HSE06's own levels at 36 k-points. Near the edges the fit misses a point that is left out of it by about 1 meV, on average.", "The bands have a gap of 6.81 eV, against a gap of 6.08 eV in r²SCAN with spin–orbit coupling.", "Within 0.3 eV of their top, the valence bands have maxima at Γ (one valley), at Γ (one valley, 0.08 eV lower), at a point near k = (0.03, 0.33, −0.12) (one valley, 0.13 eV lower) and at a point near k = (0.23, 0.5, −0.27) (2 valleys, 0.25 eV lower). Here k is in the reciprocal axes of the conventional cell. Valleys with a barrier of under 15 meV between them count as one. Where two bands cross, the interpolation can make the crossing look like a valley.", "The sums count the calculated bands' states within 1.2 eV of the band edges, with BoltzTraP2's limit on the Fermi function's argument (fd._FD_XMAX) set to 60. For the second set, our script finds the mean squared velocity at each energy in bins of 0.005 meV, on up to eight randomly shifted k-meshes.", "BoltzTraP2 interpolated the bands from 540 k-points that symmetry leaves distinct, and misses further points near the edges by about 1 meV. The crystal's lattice planes lie up to 10.9 Å apart, so each k-point near a band edge was put on a line of 16 across the zone, at right angles to those planes. As a check, the sums were repeated with lines of half as many, and with a Fourier series that is smoother from one line to the next, each time with other random shifts. That changes the given tables of Seebeck coefficients and conductivities by 4% or less, with a coefficient's size taken as at least 86 μV/K and at most 500.", "The highest power factor is sought among the dopings of 10¹⁷ to 10²¹ per cm³ that give the coefficient the carriers' own sign, and leave the Fermi level within 0.5 eV of the gap. At 600 and 900 K it is still rising at one of those limits."]}, "run_times": {"this_property": ["r²SCAN+SOC single point with band energies, 4 runs (36 atoms, 24 k-points): from 17 s (bands at 6 k-points) to 1.9 min (bands at 41 k-points) on 16 vCPUs, summing to 3.9 min.", "Gaussian-process model of a hybrid's correction to the bands, 3 runs: 1 to 2 s each on 4 vCPUs (Intel Xeon), summing to 4 s.", "HSE06+SOC single point with band energies, 3 runs (36 atoms, 8 k-points, light settings): from 77 s to 88 s (both of those: bands at 9 k-points) on 32 vCPUs (AMD EPYC), summing to 4.2 min.", "r²SCAN+SOC single point with band energies, 5 runs (36 atoms, 24 k-points): from 78 s to 8.2 min (both of those: bands at 87 k-points) on 16 vCPUs (Intel Xeon), summing to 17 min.", "BoltzTraP2, band interpolation and Boltzmann transport, 3 runs (36 atoms, 27 bands): from 23 s (288 irreducible k-points) to 30 s (540 irreducible k-points) on 4 vCPUs (Intel Xeon), summing to 79 s.", "BoltzTraP2, band interpolation and search for valleys (36 atoms, 27 bands, 112 irreducible k-points): 3 s on 4 vCPUs (Intel Xeon).", "Together these used 7.9 vCPU-hours."]}}